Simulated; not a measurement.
{"formula": "Mn3Fe3Ge2", "space_group": "P-6m2", "property": "magnetic ground state among collinear orders", "method": {"name": "r²SCAN", "program": "dft", "known_error": "On metals of V to Ni other than oxides and halides in our tests, it told rightly whether a magnet has a net moment or is an antiferromagnet in 82 of 96, made strong magnets' net moments 14% too large on average, and gave moments to 13 of 22 that have no magnetic order. Its competing phases and elements may have used one too. Put on one zero, their energies agreed within 0.13 meV per atom in nine of ten, but about one magnetic run in fifty ended in another state."}, "notes": ["The moments are spins alone, and a site's is that within a sphere whose radius is about 0.4 of its atom's shortest bond.", "A label such as Ge1 counts that element's sites, in the structure's order.", "Moments that are too large can reverse the polarisation's sign, as they do in iron.", "r²SCAN puts the magnetic metals Cr, Fe and Co too low in energy beside many of their compounds, so one that has been made can seem unstable, most of all where that element is among its competing phases.", "In our tests r²SCAN made most magnetic metals' net moments too large, a few by over half. A weak moment can be several times too large, and even a large one may not be real.", "r²SCAN's large moments on Mn made several metals' volumes over 5% too large in our tests."], "caution": "Some of these results are doubtful; see the notes after them.", "structure": {"cell": {"a": 5.259, "c": 4.348}, "sites": [["Mn", "3j", 0.5005, 0.4995, 0], ["Fe", "3k", 0.8279, 0.1721, 0.5], ["Ge", "1a", 0, 0, 0], ["Ge", "1d", "1/3", "2/3", 0.5]], "relaxed_in": "r²SCAN", "starting_structure": "a calculated one from the Alexandria database"}, "values": {"magnetic_order": "ferrimagnetic", "kind_of_order_is_decided_in_this_method": true, "net_moment_μB_per_formula_unit": 10.67, "magnetisation_T": 1.19, "site_moments_μB": {"Mn": [3.18, -3.55], "Fe": 2.73, "Ge1": -0.06, "Ge2": -0.08}, "spin_polarisation_at_fermi_level_percent": -27, "list_of_orders": [{"order": "the ground state's order (spins opposed in none of the Fe–Fe pairs at 2.54 Å, 1/3 of the Fe–Mn pairs at 2.61 Å and 2/3 of the Mn–Mn pairs at 2.64 Å)", "energy_meV_per_magnetic_atom": -1.5}, {"order": "parallel spins", "energy_meV_per_magnetic_atom": 0}, {"order": "spins opposed in none of the Fe–Fe pairs at 2.54 Å, none of the Fe–Mn pairs at 2.61 Å and 2/3 of the Mn–Mn pairs at 2.64 Å", "energy_meV_per_magnetic_atom": 18.6}, {"order": "Fe opposed to Mn (spins opposed in none of the Fe–Fe pairs at 2.54 Å, all of the Fe–Mn pairs at 2.61 Å and none of the Mn–Mn pairs at 2.64 Å)", "energy_meV_per_magnetic_atom": 128}]}, "ground_state": {"method": "r²SCAN", "program": "dft", "energy_above_hull_meV_per_atom": 96}, "notes_on_the_results": {"notes": ["By their coarse meshes of k-points, the list's energies can be several meV off.", "The polarisation is averaged over about 0.1 eV, and is negative since it favours the minority spin.", "Spins are parallel out to 2.54 Å, and opposed in 2/3 of the Mn–Mn pairs at 2.62 Å and in 1/3 of the Fe–Mn pairs at 2.64 Å.", "This is the lowest state found from 14 collinear starts. The list's distances and energies, per Mn or Fe atom, are from rougher runs with fewer k-points, on the structure relaxed from parallel spins. With the two compared states relaxed and with the full k-points, this state lies 10.9 meV per Mn or Fe atom below parallel spins. The list leaves out further states, from +38 up.", "By our own fit to the orders' energies, the couplings compete. So a non-collinear order, which this search leaves out, may be lower.", "In its magnetic order, a distortion shifts atoms by up to 0.03 Å, which is averaged out in the structure that is given."]}}